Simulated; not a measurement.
{"title": "Ligand exchange on a hydrogen-ended face, on Si(100)-(2×1), with one H on each dimer atom: GeI₄ binds at Si–H and loses I as HI", "sort": "ligand exchange on a hydrogen-ended face", "process": "Steps of this sort occur in a precursor's half-cycle of atomic layer deposition. These molecules and this surface are one of many combinations that were calculated for comparison, and need not be a working process.", "equation": "Si–H* + GeI₄ → Si–GeI₃* + HI", "notation": "A star marks what is bound to the surface.", "surface": "Si(100)-(2×1), with one H on each dimer atom", "molecules": ["GeI₄, germanium tetraiodide", "HI, hydrogen iodide"], "series": [{"series": "on several surfaces: GeI₄ binds at X–H and loses I as HI", "what_changes": "the surface", "here": "Si(100)-(2×1), with one H on each dimer atom"}, {"series": "on Si(100)-(2×1), with one H on each dimer atom: MI₄ binds at Si–H and loses I as HI", "what_changes": "the central atom M", "here": "Ge"}, {"series": "on Si(100)-(2×1), with one H on each dimer atom: GeL₄ binds at Si–H and loses L as HL", "what_changes": "the ligand L", "here": "I"}], "method": {"slab": "The slab was cut from the bulk crystal, with 7 atomic layers and an H-capped back. The lowest 2 layers and their H are held. The cell has r²SCAN+rVV10's own lattice constants. This is the flat monohydride, whereas a wafer that was last cleaned in HF is rougher and richer in H. For this record DFT relaxed all but the 32 held atoms of the slab's 80 (Si₅₆H₂₄), in a periodic cell of 10.87 by 10.87 Å at 90° (1.18 nm²) that is 27.5 Å high. Any DFT that went into making the slab beforehand, as for its lattice constants, was done in our DFT code, another plane-wave PAW code.", "dft": "Plane-wave PAW DFT in VASP 6.6.1, with a cutoff of 500 eV, a 2×2 mesh of k-points shifted from Γ by 0.5 and 0.5 of a step, Gaussian smearing of 0.01 eV and a dipole correction. Each gas is one molecule in a box, at the same cutoff. The PAW datasets are VASP's Ge_d, H_GW, I and Si, whose projectors are applied in real space on slabs. Structures were converged on r²SCAN+rVV10's own forces, to 0.03 eV/Å unless a doubt says otherwise, by our optimiser, in which a learned potential only chooses the next point. Each energy is then a single point from a fresh start, with its total moment held at a whole number. Where a closed shell on a slab had orbitals that polarise easily, or a narrow gap, a start with opposed moments was tried too, and a triplet if that won, if the gap was narrow or, in r²SCAN+rVV10, if one atom had filled and empty levels close together. A molecule with a small gap was tried at other total moments. Other methods began from r²SCAN+rVV10's moments, and on a slab kept an open shell's total. The lowest state is given, and that search can miss a lower one. The values in HSE06-D3(BJ), rev-vdW-DF2 and RPBE are such single points on r²SCAN+rVV10's structures, and not those methods' own minima or saddles. RPBE has no dispersion term, so can put a state that dispersion binds, as it does a large adsorbed molecule, far too high. Short launches in RPBE start each run, seed its spins, and print the charges of r²SCAN+rVV10's orbitals, which they then hold still. Their energies and forces, of which VASP can warn, aren't used.", "search": "Paths were searched with the potential PET-MAD (PET-MAD-S 1.6, learned from r²SCAN without spin), with D3(BJ) added. From 2 choices of reacting atoms it relaxed 216 poses with the bonds half made, tried to climb from 28 of them to saddles, and drove the bonds from 20 other starts, and found 19 paths, repeats included. A second learned potential made 130 further searches for saddles and relaxed 200 poses of the adsorbed gas. 6 of the lowest paths were then tried in DFT. The record gives one that runs downhill from the gas if there is one, and otherwise the lowest, preferring those without side reactions. Each saddle has a negative curvature in DFT, and was followed down on both sides. A lower path, or another reaction altogether, may exist. Any barrier between the gas and the path's start wasn't searched for in DFT.", "clusters": "A value “on a cluster” is the slab's in HSE06-D3(BJ), plus the named method's less HSE06-D3(BJ)'s on H10GeI4Si4, which is cut from each structure around the reacting atoms, with H on its 8 cut bonds. A gas is its own cluster. Those runs are PySCF's, all-electron and scalar-relativistic (X2C), with density fitting and no counterpoise correction. The functionals are in x2c-TZVPPall with added diffuse functions, and the VV10 and rVV10 terms are evaluated on densities that were converged without them. Whatever the cluster leaves out, such as most of a molecule's binding by dispersion, stays the hybrid's. As a test of the cut, the change from r²SCAN+rVV10 to HSE06-D3(BJ) in the reaction energy differs by 0.28 eV between cluster and slab, or 196% of that value. In six other cases, ωB97M-V's values on a cluster lay a mean 0.07 eV (6%) from its values on the whole slab in our DFT code, mostly binding more, and 0.19 eV (25%) for one adsorption.", "zero_point_terms": "They are harmonic, from the vibrations of 11 atoms at and around the reacting bonds, with all the others held. Each is for r²SCAN+rVV10's own states, and needn't suit a method whose value is between others. DFT's are from central differences of 0.03 Å, which soften the turning of an X–H, so that a free H₂'s or HF's reads up to about 200i cm⁻¹. "}, "known_errors": ["This sort of step hasn't been checked against measurements. Where 17 of our saddles' energies from the gas were set against experiments, mostly for small molecules on silicon and metals, r²SCAN+rVV10 was off by 0.38 eV on average (70% of their mean size), and too low in 16. On the same structures the error was 0.30 eV (55%) in rev-vdW-DF2, 0.28 eV (51%) in RPBE. These checks, and any counts of repeated searches, are from calculations in our DFT code, another code. On our DFT code's structures for 81 cases, VASP's barriers and energies differed from that code's by a mean 0.016 eV in r²SCAN+rVV10 (1.4% of their mean size), by 0.009 eV or less in HSE06-D3(BJ) and RPBE (under 1%), and by 0.031 eV in rev-vdW-DF2 (3%). In the 38 quickest of 64 cases that were repeated whole, r²SCAN+rVV10's values differed by a median 0.013 eV (1%). But three of those searches ended with another path or site, and had values up to fourfold, or 1.5 eV, apart.", "In 97 random steps of this kind, searched with one potential, a second search with twice the tries found a path more than 0.1 eV lower, or one with no barrier, in 16, where barriers averaged 0.9 eV. Three slower ones hadn't ended, and neither search can find a mechanism that wasn't among its routes.", "In our DFT code, a finer k-mesh moved barriers and reaction energies by under 0.01 eV on average (under 1%), and by 0.17 eV at most.", "Energies are electronic ones, extrapolated to no smearing, with no zero-point, thermal or entropy terms and no spin–orbit coupling. They hold for this slab and coverage, and the slab's size wasn't varied for this case."], "doubts": ["Some of these results are doubtful; see the notes after them."], "reacting_bonds": {"site_and_mechanism": "at a SiH bonded to three Si, with that group's own hydrogen", "bonds_to_form": ["H79–I83", "Ge81–Si55"], "bonds_to_break": ["Si55–H79", "Ge81–I83"]}, "outcome": "One saddle was found on the path.", "values": [{"quantity": "barrier", "definition": "The energy of the saddle less that of the path's start.", "eV": null}, {"quantity": "saddle's energy from the gas", "definition": "The energy of the saddle less that of the reactants apart. It's negative where the saddle lies below the gas's level.", "eV": null}, {"quantity": "reverse barrier", "definition": "The energy of the saddle less that of the path's end.", "eV": null}, {"quantity": "largest rise", "definition": "Each method's own largest rise from one state to a later one, between the reactants and the products, among the states that it calculated. In r²SCAN+rVV10 it's from the path's start to the saddle.", "eV": null}, {"quantity": "adsorption energy", "definition": "The energy of the path's start less that of the reactants apart. It's negative where the gas binds, before it reacts. Only places near the reacting sites were searched.", "eV": {"r²SCAN+rVV10": -0.48, "HSE06-D3(BJ)": -0.81, "rev-vdW-DF2": -0.54, "RPBE": 0.35, "ωB97M-V on a cluster": -0.74}, "agreement": "The slab's 3 methods with dispersion agree on the sign, and span 0.33 eV, or 69% of r²SCAN+rVV10's value. RPBE, without dispersion, has the opposite sign to r²SCAN+rVV10.", "zero_point_term_to_add_eV": {"r²SCAN+rVV10": 0.01}}, {"quantity": "reaction energy", "definition": "The energy of the products apart less that of the reactants apart. It's negative where the step releases energy. The surface after was relaxed from this path's end, and may not be in its lowest form.", "eV": {"r²SCAN+rVV10": -0.14, "HSE06-D3(BJ)": -0.52, "rev-vdW-DF2": -0.23, "RPBE": 0.64, "ωB97M-V on a cluster": -0.43}, "agreement": "The slab's 3 methods with dispersion agree on the sign, and span 0.38 eV, or 271% of r²SCAN+rVV10's value. RPBE, without dispersion, has the opposite sign to r²SCAN+rVV10.", "zero_point_term_to_add_eV": {"r²SCAN+rVV10": -0.06}}, {"quantity": "reaction energy before anything leaves", "definition": "The energy of the path's end less that of the reactants apart.", "eV": {"r²SCAN+rVV10": -0.41, "HSE06-D3(BJ)": -0.9, "rev-vdW-DF2": -0.54, "RPBE": 0.66, "ωB97M-V on a cluster": -0.74}, "agreement": "The slab's 3 methods with dispersion agree on the sign, and span 0.49 eV, or 120% of r²SCAN+rVV10's value. RPBE, without dispersion, has the opposite sign to r²SCAN+rVV10.", "zero_point_term_to_add_eV": {"r²SCAN+rVV10": -0.04}}, {"quantity": "desorption energy of what leaves", "definition": "The energy of the products apart less that of the path's end. It includes the surface's relaxation afterwards, and no barrier to it was searched for.", "eV": {"r²SCAN+rVV10": 0.27, "HSE06-D3(BJ)": 0.38, "rev-vdW-DF2": 0.3, "RPBE": -0.01, "ωB97M-V on a cluster": 0.32}, "agreement": "The slab's 3 methods with dispersion agree on the sign, and span 0.11 eV, or 41% of r²SCAN+rVV10's value.", "zero_point_term_to_add_eV": {"r²SCAN+rVV10": -0.02}}], "notes": ["A separate search over sites and conformers found no product of this equation alone that lies more than 0.05 eV below this path's.", "No rate is given, since the barrier or the vibrations that were calculated don't support one.", "HSE06-D3(BJ)'s exact exchange is on VASP's coarser grid (PRECFOCK = Fast). "], "states": {"about": "All of these are r²SCAN+rVV10's, unless a key names another method. An atom's number is its place in the cell, and a bonded neighbour is any atom within about 1.3 times the sum of the covalent radii, which at a saddle can be a mere contact. Energies count from the surface before the step, with any arriving gas far away. An imaginary wavenumber is from DFT's curvature along a direction that the optimiser's model gave, so its size is roughly a lower limit. Stiff vibrations are the harmonic ones above 1300 cm⁻¹, of the atoms around the reacting bonds alone. A slab's gap and edges are those of the whole thin slab at its k-points, surface states and underside included, so they aren't the material's own. Those points omit Γ, so they can overstate even the slab's gap, and serve only to compare states. Where a molecule has no bound empty level, its LUMO is a state of its box. The dipole is the whole cell's, and is positive where its positive end is on top. Bader's charges are left out where their basins were doubtful, and on a slab with covalent bonds between like atoms, where their signs can mislead. Hirshfeld's are on another scale, and are usually several times smaller. ", "in_order": [{"state": "the surface before the step", "is": "a minimum", "lengths_Å": {"Si55–H79": 1.49}, "stiff_vibrations_per_cm": [2153, 2159], "bonded_neighbours_Å": {"Si55": "H79 1.49, Si47 2.35, Si42 2.35, Si54 2.41", "H79": "Si55 1.49"}, "hirshfeld_charges_e": {"Si55": 0.07, "H79": -0.07}, "gap_eV": {"r²SCAN+rVV10": 1.69, "HSE06-D3(BJ)": 2.12}, "band_edges_from_the_vacuum_eV": {"r²SCAN+rVV10": {"highest_filled": -5.26, "lowest_empty": -3.56}, "HSE06-D3(BJ)": {"highest_filled": -5.5, "lowest_empty": -3.38}}, "dipole_e_Å": 0.04}, {"state": "the arriving gas", "is": "a molecule of GeI₄", "lengths_Å": {"Ge81–I83": 2.51}, "bonded_neighbours_Å": {"Ge81": "I84 2.51, I85 2.51, I83 2.51, I82 2.51", "I83": "Ge81 2.51"}, "hirshfeld_charges_e": {"Ge81": 0.2, "I83": -0.05}, "homo_lumo_gap_eV": {"r²SCAN+rVV10": 2.72, "HSE06-D3(BJ)": 3.45}}, {"state": "the path's start", "is": "a minimum", "energy_eV": -0.48, "lengths_Å": {"H79–I83": 3.25, "Ge81–Si55": 4.67, "Si55–H79": 1.49, "Ge81–I83": 2.52}, "stiff_vibrations_per_cm": [2151, 2190], "bonded_neighbours_Å": {"Si55": "H79 1.49, Si47 2.35, Si42 2.35, Si54 2.40", "H79": "Si55 1.49", "Ge81": "I82 2.51, I84 2.52, I83 2.52, I85 2.52", "I83": "Ge81 2.52"}, "hirshfeld_charges_e": {"Si55": 0.06, "H79": -0.1, "Ge81": 0.21, "I83": -0.02}, "gap_eV": {"r²SCAN+rVV10": 0.98, "HSE06-D3(BJ)": 1.49}, "dipole_e_Å": 0.05}, {"state": "the saddle", "is": "a saddle", "lengths_Å": {"H79–I83": 2.46, "Ge81–Si55": 3.07, "Si55–H79": 1.73, "Ge81–I83": 3.45}, "angles_deg": {"Si55–H79–I83": 125, "Ge81–I83–H79": 28, "H79–Si55–Ge81": 27, "I83–Ge81–Si55": 70}, "imaginary_wavenumber_per_cm": 376, "stiff_vibrations_per_cm": [1348, 2215], "bonded_neighbours_Å": {"Si55": "H79 1.73, Si42 2.35, Si47 2.36, Si54 2.41", "H79": "Ge81 1.72, Si55 1.73", "Ge81": "H79 1.72, I82 2.50, I84 2.51, I85 2.54", "I83": "none"}, "hirshfeld_charges_e": {"Si55": 0.09, "H79": -0.06, "Ge81": 0.23, "I83": -0.24}, "gap_eV": {"r²SCAN+rVV10": 0.72, "HSE06-D3(BJ)": 1.22}, "dipole_e_Å": -0.35}, {"state": "the path's end", "is": "a minimum", "energy_eV": -0.41, "lengths_Å": {"H79–I83": 1.62, "Ge81–Si55": 2.42, "Si55–H79": 4.94, "Ge81–I83": 5.42}, "stiff_vibrations_per_cm": [2201, 2216], "bonded_neighbours_Å": {"Si55": "Si42 2.36, Si47 2.37, Si54 2.41, Ge81 2.42", "H79": "I83 1.62", "Ge81": "Si55 2.42, I84 2.53, I85 2.55, I82 2.56", "I83": "H79 1.62"}, "hirshfeld_charges_e": {"Si55": 0.01, "H79": 0.01, "Ge81": 0.16, "I83": -0.02}, "gap_eV": {"r²SCAN+rVV10": 1.6, "HSE06-D3(BJ)": 2.04}, "dipole_e_Å": -0.31}, {"state": "the surface after the step", "is": "a minimum", "lengths_Å": {"Ge81–Si55": 2.41}, "stiff_vibrations_per_cm": [2183], "bonded_neighbours_Å": {"Si55": "Si42 2.36, Si47 2.36, Si54 2.41, Ge81 2.41", "Ge81": "Si55 2.41, I84 2.53, I85 2.55, I82 2.55"}, "hirshfeld_charges_e": {"Si55": 0.01, "Ge81": 0.16}, "gap_eV": {"r²SCAN+rVV10": 1.62, "HSE06-D3(BJ)": 2.06}, "band_edges_from_the_vacuum_eV": {"r²SCAN+rVV10": {"highest_filled": -5.72, "lowest_empty": -4.1}, "HSE06-D3(BJ)": {"highest_filled": -5.99, "lowest_empty": -3.93}}, "dipole_e_Å": -0.26}, {"state": "the leaving gas", "is": "a molecule of HI", "lengths_Å": {"H79–I83": 1.61}, "stiff_vibrations_per_cm": [2344], "bonded_neighbours_Å": {"H79": "I83 1.61", "I83": "H79 1.61"}, "hirshfeld_charges_e": {"H79": 0.04, "I83": -0.04}, "homo_lumo_gap_eV": {"r²SCAN+rVV10": 5.61, "HSE06-D3(BJ)": 6.19}}]}, "structures": {"about": "Positions in Å of the reacting groups and the atoms that hold them, with the vacuum along +z. The slab is periodic in its plane, so two bonded atoms may be printed a cell apart. The minima and saddles are r²SCAN+rVV10's.", "the path's start": "Si42 6.87 9.44 13.72; Si47 9.59 12.16 13.73; Si54 10.37 8.66 14.94; Si55 8.67 10.36 14.93; H79 8.30 10.73 16.32; Ge81 7.30 11.79 19.16; I82 6.54 12.51 21.44; I83 9.12 10.06 19.40; I84 8.18 13.78 17.90; I85 5.34 10.82 17.91", "the saddle": "Si42 6.83 9.42 13.78; Si47 9.60 12.19 13.77; Si54 10.43 8.54 14.95; Si55 8.75 10.26 14.85; H79 8.90 10.60 16.54; Ge81 7.59 10.81 17.63; I82 7.87 8.89 19.21; I83 11.03 10.77 17.77; I84 8.00 13.17 18.39; I85 5.14 10.78 16.97", "the path's end": "Si42 6.86 9.41 13.73; Si47 9.59 12.17 13.76; Si54 10.42 8.62 14.91; Si55 8.70 10.30 14.90; H79 11.28 8.77 18.82; Ge81 8.02 10.52 17.21; I82 8.39 8.30 18.44; I83 12.90 8.82 18.84; I84 9.25 12.27 18.56; I85 5.52 10.94 17.45"}, "notes_on_the_results": {"doubts": ["Another proposed path, which might be lower, came to nothing in DFT. It reacted in another way first."]}, "run_times": ["search for the step's paths with the learned potential PET-MAD and D3(BJ) (85 atoms): 2,335 s on 16 vCPUs (AMD EPYC).", "first guesses at the step's saddles with the learned potential PET-MAD and D3(BJ) (85 atoms): 306 s on 16 vCPUs (AMD EPYC).", "searches for saddles and their ends with a learned potential, and not DFT, 3 runs (85 atoms): 9 to 432 s each on one shared H100.", "relaxations with a learned potential, and not DFT, 2 runs (83 to 85 atoms): 9 to 56 s each on one shared H100.", "checks of the proposed structures with the learned potential PET-MAD and D3(BJ), 2 runs (85 atoms): 25 to 101 s each on 8 vCPUs (AMD EPYC, Intel Xeon).", "search for the lowest product with the learned potential PET-MAD and D3(BJ) (85 atoms): 134 s on 16 vCPUs (Intel Xeon).", "single points of a molecule or a capped cluster in HSE06-D3(BJ), ωB97M-V, r²SCAN+rVV10, in a triple-zeta basis, in PySCF, 3 runs (2 to 14 atoms): 35 to 190 s each on 8 vCPUs (AMD EPYC, Intel Xeon).", "single points of a molecule or a capped cluster in HSE06-D3(BJ), ωB97M-V, r²SCAN+rVV10, in a triple-zeta basis, in PySCF, 4 runs (17 to 19 atoms): 202 to 301 s each on 16 vCPUs (AMD EPYC)."]}